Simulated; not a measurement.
{"material": "A free film of tetragonal (P4₂/nmc) ZrO2 with (101) faces, 2 layers of cations thick, at its crystal's own lattice, with 4 × (H2O taken up) on each face of the cell", "series": ["A free film of tetragonal (P4₂/nmc) ZrO2 with (101) faces, 2 layers of cations thick, at its crystal's own lattice, with both faces ended alike. What changes is the ending.", "A free film of tetragonal (P4₂/nmc) ZrO2 with (101) faces, at its crystal's own lattice, with 4 × (H2O taken up) on each face of the cell. What changes is the thickness.", "A free film of a compound in the phase tetragonal (P4₂/nmc) with (101) faces, 2 layers of cations thick, at its crystal's own lattice, with 4 × (H2O taken up) on each face of the cell. What changes is the compound.", "A free film of ZrO2 with faces that come from the fluorite cube's {111}, 2 layers of cations thick, at its crystal's own lattice, with 4 × (H2O taken up) on each face of the cell. What changes is the phase and its face."], "method": "Plane-wave PAW DFT in VASP 6.6.1, with static nuclei and a 600 eV cutoff, on a neutral periodic film of Zr8O24H16 with 14 Å of vacuum and a dipole correction. It was cut from the crystal's r²SCAN+rVV10 structure (indexed on a cell of 3.595, 3.595 and 5.204 Å at 90.0°, 90.0° and 90.0°), with a face of 7.189 × 7.275 Å at 60.4°. Energies are on a 1×2 k-mesh that is shifted off Γ. Levels are on a 2×2 one with Γ, which can miss a band's edge, and so are HSE06's energies, as differences from r²SCAN+rVV10's. One-shot HSE06 is HSE06's energy and levels on r²SCAN+rVV10's orbitals, without self-consistency. There is no vibrational energy, substrate or electrode. The learned potential PET-MAD, with an electrostatic term of ours, relaxed 723 arrangements of a face on 1 cut of the crystal, with the inside held, and then 48 whole films. It also relaxed 12 starts made from the forms that like films take at another thickness or strain, in a smaller cell or in a like compound. With steps from PET-MAD, r²SCAN+rVV10 relaxed 1 structure. No larger cell was searched, and no other phase unless this film or a like one fell into it. Every atom was free, with no symmetry. The other functionals' values are single points on that structure and on its crystal's. By our own marks, a film keeps its phase if at most a twentieth of its middle layers' bonds break, as few are new, and as vectors they lie within 0.3 Å of the crystal's on average, and keep 40% of the differences between their lengths. A bond that moves by over 1.2 Å counts as broken.", "known_errors": ["r²SCAN+rVV10's adsorption energies of water, with no vibrations, against 10 heats measured on oxides' powders: 39% off on average (our mark is 25%), and 10 are too large in size; the changes between them are 59% off (mark 50%), and 26 of 33 go the right way. This missed our marks.", "r²SCAN+rVV10's adsorption energies of water and ammonia, with no vibrations, against 6 from thermal desorption off single faces of TiO2 and MgO: 24% off on average (our mark is 25%), and 5 are too large in size; the changes between them are 40% off (mark 50%), and 6 of 6 go the right way. This met our marks.", "r²SCAN+rVV10's surface energies with water, against 7 measured on powders: 62% off on average (our mark is 25%), and 0 are too large in size; the changes between them are 92% off (mark 50%), and 13 of 17 go the right way. This missed our marks.", "The crystals' ionisation energies in HSE06, one-shot or self-consistent, against 9 from photoemission on oxides and GaN: 7% off on average (our mark is 10%), and 3 are too large in size; the changes between them are 71% off (mark 50%), and 24 of 27 go the right way. This missed our marks.", "A search with twice the effort, from another seed, found a lower form, by over 0.02 J/m², in 3 of 34 films with an ending or moved ions that keep their phase. The largest gain was 0.09 J/m², or 8% of their mean surface energy.", "The records give the forms so found, but a film with no such start may have missed as much.", "With hydrogen on the faces, the levels depend on which of several nearly tied arrangements is lowest. In 33 of our first 94 watered films with several forms, those within 0.1 eV of each other differed by over 0.5 eV in the vacuum's step, and by up to 1.9 eV, or 30% of an ionisation energy.", "In PBEsol, Quantum ESPRESSO's energies for each area differ from VASP's by 1.1% on average, in 82 of our bare films.", "On average over the 319 of our bare ZrO2 films that had both, one-shot HSE06 differs from self-consistent HSE06 by 0.2% in the energy for each area, +0.05 eV (+0.6%) in the ionisation energy and +0.12 eV (+2.4%) in the gap."], "thickness_at_the_crystal's_density_nm": 0.59, "r²SCAN+rVV10_phase": "Of the 32 bonds that its middle has as cut, it has broken 0, and it has made 0 new. As vectors they lie 0.19 Å from the crystal's, and have 140% of the differences between their lengths. The coordination there is 5.9. So it keeps its phase.", "energies": {"about": "The film's energy over that of its crystal and the gases, for the area of its two faces, so it's their mean. The cell takes up 8 H2O, as free molecules at 0 K.", "surface_energy_J_per_m2": {"r²SCAN+rVV10": -0.329, "r²SCAN": -0.352, "PBEsol": -0.363, "LDA": -0.666, "one-shot HSE06": -0.209, "HSE06": -0.213}, "the_compound's_usual_phase": "monoclinic (P2₁/c)", "the_film's_energy_over_that_phase's_crystal_and_the_gases_meV_per_cation": {"r²SCAN+rVV10": -172.3, "r²SCAN": -170.1, "PBEsol": -178.6, "LDA": -418.2, "one-shot HSE06": -51.5, "HSE06": -55.8}, "its_own_crystal's_part_of_that_meV_per_cation": {"r²SCAN+rVV10": 60.9, "r²SCAN": 79.8, "PBEsol": 78.7, "LDA": 54.7, "one-shot HSE06": 96.6, "HSE06": 95.3}, "coverage": "8.80 × (H2O taken up) per nm²", "energy_of_the_change_from_the_bare_film_eV": {"for": "each (H2O taken up)", "r²SCAN+rVV10": -1.222, "r²SCAN": -1.088, "PBEsol": -1.066, "LDA": -1.44, "one-shot HSE06": -0.934, "HSE06": -0.936, "methods_agree_on_the_sign": "yes"}}, "r²SCAN+rVV10_stress": {"about": "The film's stress beyond its crystal's, as the mean of its two faces. It's positive where a face would shrink, and x is along the cell's first axis.", "surface_stress_N_per_m": {"xx": -1.01, "yy": 1.18, "xy": 0.0}}, "levels_eV": {"the_top's_vacuum_over_the_bottom's": {"r²SCAN+rVV10": 0.0, "r²SCAN": 0.0, "PBEsol": 0.0, "LDA": 0.0, "HSE06": 0.0}, "about_the_edges": "Against the vacuum beside each face. The film's own edges are its last filled and first empty levels, wherever in the film they lie. The crystal's edges are those of the bulk, placed by the mean potential at the middle layers' cations, so they leave out surface states and confinement.", "the_film's_own_edges": {"r²SCAN+rVV10": {"top": {"ionisation_energy": 6.08, "electron_affinity": 1.12}, "bottom": {"ionisation_energy": 6.08, "electron_affinity": 1.13}, "gap": 4.95}, "one-shot HSE06": {"top": {"ionisation_energy": 6.8, "electron_affinity": 0.93}, "bottom": {"ionisation_energy": 6.81, "electron_affinity": 0.94}, "gap": 5.87}, "HSE06": {"top": {"ionisation_energy": 6.78, "electron_affinity": 1.01}, "bottom": {"ionisation_energy": 6.79, "electron_affinity": 1.01}, "gap": 5.78}}, "the_crystal's_edges": {"r²SCAN+rVV10": {"top": {"ionisation_energy": 6.01, "electron_affinity": 1.43}, "bottom": {"ionisation_energy": 6.02, "electron_affinity": 1.43}, "gap": 4.59}, "one-shot HSE06": {"top": {"ionisation_energy": 6.73, "electron_affinity": 0.94}, "bottom": {"ionisation_energy": 6.74, "electron_affinity": 0.94}, "gap": 5.79}, "HSE06": {"top": {"ionisation_energy": 6.73, "electron_affinity": 1.03}, "bottom": {"ionisation_energy": 6.73, "electron_affinity": 1.04}, "gap": 5.7}}, "change_in_the_crystal's_ionisation_energy_from_the_bare_film_as_the_faces'_mean": {"r²SCAN+rVV10": -1.59, "one-shot HSE06": -1.6, "HSE06": -1.58, "methods_agree_on_the_sign": "yes"}, "a_triplet's_energy_over_this_state_in_r²SCAN+rVV10": "about 5.3. "}, "r²SCAN+rVV10_structure": {"about": "Coordinations are Hoppe's effective ones, with their weighted bond lengths. An anion's charge is Bader's, with its hydrogens'. A face's anions are those down to 1.2 Å under its outer layer of cations.", "space_group_within_0.05_A": "P2_1/m", "its_cut_leaves_two_like_faces": true, "the_crystal": {"coordination": 6.7, "bond_A": 2.156, "bader_charge_e": 2.69, "anions": ["8 O on 4 cations at 2.23 Å, -1.34 e"]}, "layers_of_cations_from_the_top": {"coordination": [5.9, 5.9], "bond_A": [2.125, 2.125], "bader_charge_e": [2.69, 2.69]}, "spacings_between_them_A": [3.058], "their_changes_from_the_crystal's_percent": [3.4], "each_face's_anions_and_any_foreign_ones_inside": {"top": ["4 O on 3 cations at 2.12 Å, -1.30 e", "2 O on 4 cations at 2.26 Å, -1.34 e", "2 OH on 1 cation at 2.11 Å, -0.70 e", "2 OH on 3 cations at 2.38 Å, -0.72 e", "2 OH2 on 1 cation at 2.47 Å, -0.02 e"], "bottom": ["4 O on 3 cations at 2.12 Å, -1.30 e", "2 O on 4 cations at 2.26 Å, -1.34 e", "2 OH on 1 cation at 2.11 Å, -0.70 e", "2 OH on 3 cations at 2.38 Å, -0.72 e", "2 OH2 on 1 cation at 2.47 Å, -0.02 e"]}, "cell_A": [[7.189, 0.0, 0.0], [3.595, 6.325, 0.0], [0.0, 0.0, 22.8]], "fractional_positions": {"H": "0.7841 0.4343 0.6930; 0.2841 0.4343 0.6929; 0.0921 0.1078 0.6714; 0.8020 0.1080 0.6714; 0.3020 0.1081 0.6714; 0.5920 0.1080 0.6714; 0.4226 0.6570 0.6527; 0.9226 0.6570 0.6527; 0.5177 0.9669 0.3473; 0.0177 0.9669 0.3473; 0.8481 0.5159 0.3285; 0.3481 0.5160 0.3285; 0.6382 0.5158 0.3285; 0.1382 0.5158 0.3285; 0.1563 0.1894 0.3070; 0.6563 0.1894 0.3070", "O": "0.2466 0.0090 0.6670; 0.7465 0.0091 0.6670; 0.8376 0.3268 0.6633; 0.3375 0.3268 0.6632; 0.4388 0.6243 0.6115; 0.9387 0.6243 0.6115; 0.9770 0.0479 0.5801; 0.4770 0.0479 0.5800; 0.6065 0.2889 0.5426; 0.1065 0.2889 0.5426; 0.1583 0.6854 0.5278; 0.6584 0.6853 0.5278; 0.7817 0.9388 0.4722; 0.2817 0.9387 0.4722; 0.3334 0.3352 0.4573; 0.8333 0.3353 0.4573; 0.9629 0.5763 0.4199; 0.4628 0.5762 0.4199; 0.5013 0.9997 0.3885; 0.0013 0.9997 0.3885; 0.1026 0.2970 0.3367; 0.6025 0.2970 0.3367; 0.6936 0.6148 0.3329; 0.1936 0.6148 0.3329", "Zr": "0.8032 0.3955 0.5727; 0.3032 0.3955 0.5727; 0.2912 0.9195 0.5614; 0.7912 0.9195 0.5614; 0.6486 0.7046 0.4386; 0.1486 0.7047 0.4386; 0.1366 0.2287 0.4273; 0.6366 0.2287 0.4273"}}, "run_times": ["a crystal's r²SCAN+rVV10 relaxation in VASP, with steps from PET-MAD, 10 runs (12 to 24 atoms): 274 to 1,537 s each on 16 vCPUs (AMD EPYC, Intel Xeon).", "a search of the faces with the learned potential PET-MAD, 5 runs (24 to 48 atoms): 105 to 836 s each on 16 vCPUs (AMD EPYC, Intel Xeon).", "a film's r²SCAN+rVV10 relaxation in VASP, with steps from PET-MAD (24 atoms): 398 s on 8 vCPUs (AMD EPYC).", "a film's r²SCAN+rVV10 relaxation in VASP, with steps from PET-MAD (48 atoms): 323 s on 16 vCPUs (AMD EPYC).", "relaxations with the learned potential PET-MAD, 6 runs (24 to 48 atoms): 42 to 101 s each on 8 vCPUs (AMD EPYC, Intel Xeon).", "a film's single points in VASP, in r²SCAN+rVV10, r²SCAN, PBEsol and the LDA, with Bader's charges by critic2 (48 atoms): 456 s on 16 vCPUs (AMD EPYC).", "a film's r²SCAN+rVV10 single point in VASP, as a triplet (48 atoms): 473 s on 16 vCPUs (AMD EPYC).", "a film's one-shot HSE06 single point in VASP, after one in r²SCAN+rVV10, 2 runs (24 to 48 atoms): 393 to 453 s each on 16 vCPUs (AMD EPYC).", "a film's HSE06 single point in VASP, after one in r²SCAN+rVV10 (48 atoms): 5,721 s on 32 vCPUs (AMD EPYC).", "a crystal's single points in VASP, in r²SCAN+rVV10, r²SCAN, PBEsol and the LDA, with Bader's charges by critic2 (12 atoms): 263 s on 8 vCPUs (AMD EPYC).", "a crystal's one-shot HSE06 single point in VASP, after one in r²SCAN+rVV10, 3 runs (12 atoms): 183 to 312 s each on 8 vCPUs (AMD EPYC).", "a crystal's HSE06 single point in VASP, after one in r²SCAN+rVV10, 3 runs (12 atoms): 952 to 1,488 s each on 32 vCPUs (AMD EPYC).", "a crystal's single points in VASP, in r²SCAN+rVV10, r²SCAN, PBEsol and the LDA, with Bader's charges by critic2, 2 runs (12 atoms): 155 to 179 s each on 16 vCPUs (AMD EPYC).", "a film's single points in VASP, in r²SCAN+rVV10, r²SCAN, PBEsol and the LDA, with Bader's charges by critic2 (24 atoms): 411 s on 8 vCPUs (Intel Xeon).", "a film's HSE06 single point in VASP, after one in r²SCAN+rVV10 (24 atoms): 1,513 s on 16 vCPUs (AMD EPYC).", "a crystal's r²SCAN+rVV10 relaxation in VASP, with steps from PET-MAD, 2 runs (12 atoms): 330 to 446 s each on 8 vCPUs (Intel Xeon).", "a molecule's r²SCAN+rVV10 relaxation in VASP, and its single points in the other functionals (3 atoms): 457 s on 16 vCPUs (AMD EPYC)."]}